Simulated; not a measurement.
{"formula": "Cu2ZnSnSe4", "space_group": "I-42m", "property": "phonon-limited electrical resistivity", "method": {"name": "An attempt at harmonic phonons and their coupling to the electrons by linear response in PBEsol, with spin–orbit coupling, and then at the Boltzmann equation, whose result our own script scales to the converged plasma energy", "program": "dft", "known_error": "In our tests on 16 heavy metals it gave 0.6 to 1.3 times the measured resistivities, and typically 0.85 times. Those runs had passed the checks that this one failed."}, "notes": ["The second relaxation has no spin–orbit coupling.", "It's in PBEsol since we don't run r²SCAN's linear response with spin–orbit coupling.", "The remaining notes are on the crystal's structure and ground state.", "r²SCAN puts Cu's and Ag's filled d levels too high, so such a compound's gap is typically 0.6 to 1.1 eV too narrow, and can close."], "caution": "Some of these results are doubtful; see the notes after them.", "values": {"resistivity_300K_microohm_cm": null}, "structure": {"cell": {"a": 5.69, "c": 11.417}, "sites": [["Cu", "4d", 0, 0.5, 0.25], ["Zn", "2a", 0, 0, 0], ["Sn", "2b", 0, 0, 0.5], ["Se", "8i", 0.2411, 0.2411, 0.1342]], "relaxed_in": "r²SCAN", "starting_structure": "a calculated one from the Materials Project"}, "ground_state": {"method": "r²SCAN", "program": "dft", "energy_above_hull_meV_per_atom": 9, "magnetic_order": "none"}, "notes_on_the_results": {"notes": ["No value is given. It is a semimetal or a poor metal, with a plasma energy of 0.4 eV in PBEsol, whose few carriers depend too much on the functional and the mesh. There were 2 runs, in which the phonons' mesh, the k-points and the Fermi surface's mesh stood for supercells of the following widths. At 11, 34 and 90 Å, some phonons came out imaginary between the calculated wavevectors. At 16, 32 and 96 Å, the plasma energy was too low, and λ was 0.026.", "The run's numbers follow all the same. They may be far off.", "The DFT code relaxed the crystal again in PBEsol, where its volume is 2.0% smaller. Linear response gave its harmonic phonons and their coupling to the electrons, with spin–orbit coupling, on a mesh that stands for a supercell 16 Å wide. The electrons' smearing of 0.4 eV, with which the phonons were calculated, can hide a weak charge-density wave. For the sums over the Fermi surface, the phonons and their coupling were interpolated onto a much denser mesh.", "By the Boltzmann equation, phonons give a perfect crystal 182 μΩ cm at 300 K, as the inverse of its mean conductivity. It is 170 in the plane of a and b, and 215 along c.", "Carriers, in PBEsol: a plasma energy of 0.40 eV, 0.03 states per eV per atom at the Fermi level, and a root mean square speed of 0.20 × 10⁶ m/s. The plasma energy is a root mean square over directions. It is 0.418 in the plane of a and b, and 0.354 along c.", "Scattering: λ = 0.03, and λ_tr = 0.04 with each collision counted by how much it turns the current. Half of λ_tr comes from phonons under 17.4 meV. The lifetime, by Drude's formula, is 170 fs.", "In μΩ cm, the resistivity is 1207 λ_tr over the square of the plasma energy in eV, times 0.96 for how fully 300 K excites the phonons, and times 0.64 for the rest: the current favours the states that scatter least, and the bands change within kT of the Fermi level. With only the temperature and the phonons' excitation changed, as in Ziman's formula, it rises by 0.357% per K at 300 K, and falls to 31.2 μΩ cm at 77 K, where that formula errs high. Half of the resistivity at 77 K comes from phonons under 8.5 meV.", "The mean free path, weighted by the current, is 39.5 nm. A square wire 8 nm wide along a, the best of three directions at right angles, would have 705 μΩ cm, if its walls scatter every electron diffusely. Wires in other directions may differ: in our two tests on cubic metals, they gave up to 7% more in NiAl, and about twice as much in ReO₃.", "By Drude's formula, the resistivity is scaled from the plasma energy on the Fermi surface's mesh to the converged one. The mean free path isn't scaled, and its change with the mesh isn't given. With an eighth of the points on the mesh for the Fermi surface, the resistivity comes out 6% higher, and changes by up to 9% along single directions, and the wire's differs by 13%. That is usually mostly the coarser mesh's own error, and no error bar. The full mesh's density of states is within 3% of the converged one. These numbers are from the run at 16, 32 and 96 Å. At q = (0.5, 0, 0.5) in the reciprocal axes of the cell that is given, where a distortion would double the primitive cell, the phonons are merely interpolated, so an instability there could be missed. The usual correction of the interpolated phonons, from a finer mesh of k-points, couldn't be had, so they are interpolated plainly, which can put λ a fifth or more off."]}, "run_times": {"this_property": ["PBEsol single point, 2 runs (8 atoms): 9 s (75 k-points) and 34 s (600 k-points) on 4 vCPUs (AMD EPYC).", "PBEsol relaxation (8 atoms, 200 k-points, 5 steps): 29 s on 4 vCPUs (AMD EPYC).", "PBEsol+SOC DFPT electron–phonon coupling with its ground state, Boltzmann resistivity and Eliashberg equations, stopped early after an imaginary phonon (8 atoms, 243 k-points, 9-point q-mesh): 4.9 h on 60 vCPUs (AMD EPYC).", "PBEsol+SOC DFPT electron–phonon coupling with its ground state, Boltzmann resistivity and Eliashberg equations (8 atoms, 128 k-points, 16-point q-mesh, 3,456-point fine k- and q-mesh): 17 h on 60 vCPUs (Intel Xeon).", "Together these used 1311 vCPU-hours."]}}